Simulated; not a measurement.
{"material": "amorphous Ge₃₈B₃₄Si₂₈ oxide", "family": "silicate glasses and oxynitrides", "design": {"base": "Si", "second": "Ge", "second_percent": 38, "third": "B", "third_percent": 34, "fourth": null, "fourth_percent": 0, "nitrogen": 0}, "nominal_atomic_percent": {"B": 12.01, "Ge": 13.43, "O": 64.66, "Si": 9.89}, "method": "The learned potential PET-MAD-S 1.6 cooled 6 melts of about 100 atoms (starting temperature 4100 to 4500 K) at 110 to 120 K/ps, with its pressure corrected to DFT's, to 45% of their starting temperature, and then to 300 K in a few ps. r²SCAN+rVV10 then relaxed each glass's atoms and volume at 0 K. Springs kept the hot anions from pairing. So fast a quench leaves more disorder than a real glass has, and the composition may really crystallise or unmix. VASP then calculated the cells in r²SCAN+rVV10 at one k-point, without spin. A cell counts as relaxed if no force is over 0.15 eV/Å. A learned potential proposes how the ions follow a strain or a field, and directions in which it slides are pinned. That can leave one cell's modulus a fifth too high. The moduli are Voigt's averages, an upper bound. Neighbours are counted within 1.32 times the cation's usual distance to its three nearest anions, and their means are over the cations. The mean bond length averages each kind of bond's median. The formation energy is from the elements' crystals and molecules, whose runs had their own cutoff and k-meshes, with no correction. The electrons' responses are plain r²SCAN's. The spectrum is of independent electrons on a finer mesh, with the empty bands raised by HSE06's shift. Tauc's line is fitted where α is 30,000 to 100,000 per cm, and no gap is given where it ends well below the cells' lowest transitions. The index is at 633 nm, from ε∞ in a finite field, with that spectrum's dispersion.", "check_against_measurements": {"summary": "Against measurements on dense films and bulk glasses of oxides and oxynitrides, this method's mean error, and its root-mean-square error in a change, were: density 1% low and 5% (45 cases); Young's modulus 18% low and 21% (29 cases); index 1% high and 3% (34 cases); dielectric constant κ 3% low and 37% (76 cases); Tauc gap 13% low and 23% (31 cases, and 1 with no value). Over amorphous materials of all sorts, they were 1% high and 2% for 50 bond lengths, and 1% high and 13% for 53 coordination numbers. No formation energy or thermal conductivity was compared.", "properties": {"density": {"bar": "met", "least_change_taken_as_resolved": "12%"}, "Young's modulus": {"bar": "missed, with an error in a change of 21% (23% among films), against a bar of 11% and 64% for predicting no change", "least_change_taken_as_resolved": "26%"}, "refractive index": {"bar": "missed, with an error in a change of 4.1% among films, against a bar of 3.5% and 19% for predicting no change", "least_change_taken_as_resolved": "7%"}, "dielectric constant κ": {"bar": "missed, with an error in a change of 37% (45% among films), against a bar of 15% and 90% for predicting no change", "least_change_taken_as_resolved": "57%"}, "Tauc gap": {"bar": "missed, with an error in a change of 23%, against a bar of 9% and 39% for predicting no change", "least_change_taken_as_resolved": "26%"}, "mean bond length": {"bar": "missed, with an error in a change of 2.7% among films, against a bar of 2% and 22% for predicting no change", "least_change_taken_as_resolved": "4%"}, "mean coordination number": {"bar": "missed, with an error in a change of 13% (15% among films), against a bar of 10% and 69% for predicting no change", "least_change_taken_as_resolved": "17%"}}}, "density_g_per_cm3": {"mean": 2.684, "standard_error": 0.054, "cells": 6}, "youngs_modulus_gpa": {"mean": 36.76, "standard_error": 3.841, "cells": 5}, "refractive_index": {"mean": 1.51, "standard_error": 0.016, "cells": 4}, "static_dielectric_constant": {"mean": 4.191, "standard_error": 0.211, "cells": 4}, "tauc_gap_ev": {"mean": 6.314, "standard_error": 0.096, "cells": 4}, "mean_coordination": {"mean": 3.667, "standard_error": 0.006, "cells": 6}, "mean_bond_length_angstrom": {"mean": 1.604, "standard_error": 0.001, "cells": 6}, "formation_energy_ev_per_atom": {"mean": -2.318, "standard_error": 0.007, "cells": 6}, "reuss_lower_bound_on_youngs_modulus_gpa": 29.786, "neighbours": {"B": {"O": {"number": 3.014, "median_distance_angstrom": 1.37}}, "Ge": {"O": {"number": 4.0, "median_distance_angstrom": 1.748}}, "O": {"B": {"number": 0.556, "median_distance_angstrom": 1.37}, "Ge": {"number": 0.831, "median_distance_angstrom": 1.748}, "Si": {"number": 0.615, "median_distance_angstrom": 1.622}}, "Si": {"O": {"number": 4.0, "median_distance_angstrom": 1.622}}}, "spectrum": {"note": "Near and below the gap it includes the defect states that so fast a quench leaves.", "photon_energy_ev": [5.3, 5.8, 6.3, 6.8, 7.3, 7.8, 8.3, 8.8, 9.3], "epsilon_2": [0.0, 0.0, 0.035, 0.124, 0.421, 0.663, 0.831, 0.895, 0.935]}, "notes_on_the_results": {"remarks": ["Cell 6 gave no elastic constants. They came out unstable, which this method's noise can cause.", "HSE06's highest filled and lowest empty levels at Γ, which may be a defect's, lie 5.97, 5.94, 5.94, 5.96 eV apart in the cells. It puts the six levels on each side of the gap 1.38 eV further apart, on average, than r²SCAN does.", "Tauc's line is fitted to the cells' mean r²SCAN spectrum of independent electrons, raised by that much, where α is 30,000 to 100,000 cm⁻¹. α first reaches 10,000 cm⁻¹ at 6.40 eV and 100,000 cm⁻¹ at 7.40 eV.", "The cells' own indices are 1.479, 1.497, 1.511, 1.551, and those cells' mean density is 2.659 g/cm³."]}, "run_times": ["melt and quench on the learned potential PET-MAD-S 1.6 (with VASP's single points, to correct its pressure), 6 runs (99 to 102 atoms): 11,019 to 28,768 s each on 4 vCPUs (AMD EPYC).", "r²SCAN+rVV10 relaxation in VASP, 6 runs (99 to 102 atoms): 891 to 4,475 s each on 16 vCPUs (AMD EPYC, Intel Xeon).", "r²SCAN response to a field in VASP, 4 runs (99 to 102 atoms): 1,111 to 1,359 s each on 16 vCPUs (Intel Xeon).", "r²SCAN+rVV10 force constants in VASP, 4 runs (99 to 102 atoms): 891 to 2,190 s each on 16 vCPUs (AMD EPYC, Intel Xeon).", "r²SCAN+rVV10 elastic constants in VASP, 5 runs (99 to 102 atoms): 2,115 to 3,224 s each on 16 vCPUs (AMD EPYC, Intel Xeon).", "HSE06 levels in VASP, 4 runs (99 to 102 atoms): 195 to 392 s each on 16 vCPUs (AMD EPYC, Intel Xeon).", "r²SCAN optical spectrum in VASP, 4 runs (99 to 102 atoms): 625 to 756 s each on 16 vCPUs (AMD EPYC, Intel Xeon).", "r²SCAN response to a field in VASP (again, by damped steps, as the Born charges had missed their sum rule), 2 runs (99 to 102 atoms): 2,689 to 4,502 s each on 16 vCPUs (AMD EPYC).", "r²SCAN+rVV10 elastic constants in VASP, with no result: 2,264 s on 16 vCPUs (AMD EPYC)."]}